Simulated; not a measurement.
{"formula": "TiMnCu4Ga2", "space_group": "P4/mmm", "property": "magnetic moments under pressure", "method": {"name": "r²SCAN, from cells of slightly less and more volume with the shape and atoms relaxed, at 0 K", "program": "dft", "known_error": "In our tests of r²SCAN on three strongly magnetic metals, the net moment's fall with pressure was within 12% of the measured one in two of them, but three times too small in YFe₂, and in 29 crystals whose d ln m/d ln V was 1 or more, another meta-GGA found no magnetic order in half, and typically differed by a factor of two in the rest."}, "notes": ["The remaining notes are on the crystal's structure and ground state.", "r²SCAN can give a metal moments that are too large, or that the real one lacks, and can choose the wrong order."], "structure": {"cell": {"a": 4.235, "c": 5.859}, "sites": [["Ti", "1a", 0, 0, 0], ["Mn", "1d", 0.5, 0.5, 0.5], ["Cu", "4i", 0, 0.5, 0.2513], ["Ga", "1b", 0, 0, 0.5], ["Ga", "1c", 0.5, 0.5, 0]], "relaxed_in": "r²SCAN", "starting_structure": "a calculated one from the Open Quantum Materials Database"}, "values": {"log_moment_slope_with_log_volume": 0.37, "hydrostatic_bulk_modulus_GPa": 138}, "ground_state": {"method": "r²SCAN", "program": "dft", "energy_above_hull_meV_per_atom": 43, "magnetic_order": "ferromagnetic"}, "notes_on_the_results": {"notes": ["With 2% less and more volume (steps of 0.02 in ln V), and the shape and atoms relaxed, in the same magnetic order, the pressure changes by +2.90 and −2.64 GPa, which is a bulk modulus of 138 GPa. Each 1% of volume changes a by 0.31% and c by 0.38%.", "The integral of the spin density's size, which is 0.59 μB per atom, changes by −0.75% when squeezed and by +0.73% when stretched, so d ln m/d ln V is 0.37. The net moment changes by −0.027 and +0.027 μB per formula unit."]}, "run_times": {"this_property": ["r²SCAN relaxation in a fixed cell, 5 runs (8 atoms, 810 k-points, spin-polarised): from 8 s (1 step) to 27 s (3 steps) on 16 vCPUs, summing to 69 s."]}}